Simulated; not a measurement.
{"formula": "Y3Cu2Ga", "space_group": "P-3m1", "property": "relaxed structure and formation energy", "method": {"name": "r²SCAN", "program": "dft", "known_error": "On alloys and other crystals with few anions or none in our tests, it missed measured formation enthalpies by 0.05 eV per atom and volumes by 1.5% on average. Its competing phases and elements may have used any of our builds. Put on one zero, their energies agreed within 0.13 meV per atom in nine of ten, but about one magnetic run in fifty ended in another state."}, "notes": ["A learned potential took the relaxation's first steps, and DFT finished it. No distortion of lower symmetry was looked for, except any that an order of spins or orbitals brings, so the crystal may be unstable against one.", "The hull is built from a list of measured and predicted phases of these elements, in the same method. Most of those were relaxed by a learned potential and then loosely by DFT, which in a few left the potential's cell as it was.", "In our tests the cohesive energies of 22 transition metals missed by 0.4 eV per atom on average, and a compound carries its elements' errors in proportion.", "The states at the Fermi level are averaged over about 0.1 eV.", "A label such as Y1 counts that element's sites, in the structure's order.", "The formation energy is relative to hcp Y (ferromagnetic in r²SCAN, unlike the real metal; the moments lower that metal by about 40 meV per Y atom), fcc Cu and α-Ga.", "Our list of phases has no other structure of this formula, so none was compared."], "structure": {"cell": {"a": 4.961, "c": 12.134}, "sites": [["Y", "2c", 0, 0, 0.2438], ["Y", "2d", "1/3", "2/3", 0.0785], ["Y", "2d", "1/3", "2/3", 0.5842], ["Cu", "1a", 0, 0, 0], ["Cu", "1b", 0, 0, 0.5], ["Cu", "2d", "1/3", "2/3", 0.8327], ["Ga", "2d", "1/3", "2/3", 0.332]], "relaxed_in": "r²SCAN", "before_relaxation": {"source": "a calculated one from the Alexandria database", "space_group": "P-3m1", "cell": {"a": 4.983, "c": 12.222}, "sites": [["Y", "2c", 0, 0, 0.2444], ["Y", "2d", "1/3", "2/3", 0.0786], ["Y", "2d", "1/3", "2/3", 0.5837], ["Cu", "1a", 0, 0, 0], ["Cu", "1b", 0, 0, 0.5], ["Cu", "2d", "1/3", "2/3", 0.8323], ["Ga", "2d", "1/3", "2/3", 0.3317]]}}, "values": {"formation_energy_eV_per_atom": -0.374, "energy_above_hull_meV_per_atom": 42, "cohesive_energy_eV_per_atom": 4.21, "band_gap_eV": 0.0, "states_at_fermi_level_per_eV_per_atom": 0.54, "unenhanced_sommerfeld_coefficient_mJ_per_K2_per_mol_of_atoms": 1.28, "density_g_per_cm3": 5.95, "volume_Å3_per_atom": 21.55, "magnetic_order": "none", "dimensions_of_bonding": 3, "is_polar": false, "nearest_neighbours_Å": {"Y–Cu": 2.96, "Y–Ga": 3.04}, "neighbours": {"Y1": "5 Cu (1 at 2.96, 3 at 3.01 and 1 at 3.11 Å), 3 Ga at 3.06 Å and 6 Y (3 at 3.50 and 3 at 3.54 Å)", "Y2": "7 Cu (1 at 2.98, 3 at 3.02 and 3 at 3.06 Å), 1 Ga at 3.08 Å and 6 Y (3 at 3.44 and 3 at 3.50 Å)", "Y3": "4 Cu (1 at 3.02 and 3 at 3.04 Å), 4 Ga (3 at 3.04 and 1 at 3.06 Å) and 6 Y (3 at 3.52 and 3 at 3.54 Å)", "Cu1": "8 Y (2 at 2.96 and 6 at 3.02 Å) and 6 Cu at 3.51 Å", "Cu2": "8 Y (6 at 3.04 and 2 at 3.11 Å)", "Cu3": "8 Y at 2.98 to 3.06 Å, 3 Ga at 3.49 Å and 3 Cu at 3.51 Å", "Ga": "8 Y (3 at 3.04, 4 at 3.06 and 1 at 3.08 Å)"}, "lowest_mixture_of_other_formulas": [{"formula": "YCu", "space_group": "Pnma", "share_of_atoms": 0.667, "formation_energy_eV_per_atom": -0.242, "structure_is_from": "the Materials Project"}, {"formula": "YGa", "space_group": "Cmcm", "share_of_atoms": 0.333, "formation_energy_eV_per_atom": -0.764, "structure_is_from": "the Materials Project"}], "energy_above_that_mixture_meV_per_atom": 42}, "notes_on_the_results": {"notes": ["The relaxed crystal is itself among the listed phases, one from Alexandria.", "No lower state came from starting with parallel or opposed spins."]}, "run_times": {"relaxation_and_ground_state": ["The learned potential PET-MAD, first guess at the structure, which DFT may not use (12 atoms): 12 s on 4 vCPUs (AMD EPYC).", "r²SCAN single point, 11 runs (12 atoms): from 8 s (50 k-points, spin-polarised) to 27 s (144 k-points, spin-polarised, light settings) on 4 vCPUs, summing to 3.2 min.", "r²SCAN relaxation (12 atoms, 144 k-points, 5 steps): 39 s on 4 vCPUs (Intel Xeon Platinum 8259CL).", "r²SCAN single point with band energies (12 atoms, 243 k-points, bands at 110 k-points): 38 s on 4 vCPUs (Intel Xeon 6975P-C).", "Together these used 19 vCPU-minutes."]}}